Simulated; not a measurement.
{"material": "ScRu2", "space_group": "P6_3/mmc (194)", "method": "Plane-wave PAW DFT in our DFT code, on a perfect, fully ordered crystal, which may really be disordered, or stable only at another pressure or temperature. The main method, r²SCAN, relaxed it at 0 K within its space group, and searched its primitive cell for a lower electronic or magnetic state. Its Fermi surface is in r²SCAN, PBEsol, LAK (the meta-GGA of Lebeda, Aschebrock and Kümmel), HSE06 and r²SCAN with spin–orbit coupling, all from that structure and any moments, with no further search. Spin–orbit coupling is left out unless it's named. The interpolated bands were cut into sheets at a row of energies, for a thermal mean at 295 K, and Chambers's formula was summed over the electrons' semiclassical orbits on them, without magnetic breakdown. Except in any section on phonons, the scattering isn't calculated. Every state is assumed to have either the same mean free path λ or the same relaxation time, whose size then cancels from the weak-field Hall coefficient. In r²SCAN, PBEsol, LAK, HSE06 and r²SCAN with spin–orbit coupling the sheets are the program's coarser ones, since the run with the usual ones failed. The Hall tensors for assumed scattering in r²SCAN, PBEsol, LAK, HSE06 and r²SCAN with spin–orbit coupling, at 295 K, and any bands' parts of them, come instead from further runs, in which our own code summed the weak-field limit of Chambers's formula over the sheets' triangles, with no orbits. Those sheets were cut at the usual accuracy, though in LAK, HSE06 and r²SCAN with spin–orbit coupling without the program's optional refinement.", "definitions": "The Hall tensor R is that of E = (R B) × J, and is negative for electrons. Its mean is a third of its trace. The Hall density is 1/|eR|, from that mean, and counts the carriers only for a single round pocket. ρλ is the resistivity times an equal path, and its mean is that of the mean conductivity. The Hall mobility is the size of the mean R over the mean resistivity, so in an anisotropic metal it mixes directions. It's left out where the anisotropy is extreme, or puts it above the mobility for every choice of axes. The ballistic conductance is per area of the named plane. x lies along a, y in the plane of a and b, and z at right angles to both.", "tests": "Our tests, as shares of a Hall tensor's largest component (or of 0.5e-10 m³/C, if that is more), for assumed scattering: in the main method, finer meshes and sheets moved about 4,000 metals' tensors at 0 K by a median 0.3%, about one in 100 by over 10%, and the worst by 56%. Our own sum over the triangles stands in for the orbits where the usual sheets failed, where ρλ differs over tenfold between directions, or where the tensors at 0 and 295 K lie very far apart. In PBEsol, VASP with BoltzTraP2 repeated 131 cells of up to 8 atoms within a median 2.5% for equal paths and 5% for equal times, though a tenth were over about 20% off, and the worst 73%. The finer settings moved the mean transverse magnetoresistance at 100 T nm by a median 0.3% of itself and up to 20%, where it's over 0.001%. HSE06's k-mesh is twice as coarse as the others', and neither it nor the phonons' meshes were tested.", "lab_check": "Our Hall coefficients missed their lab check, which was fixed beforehand for equal paths. In 15 nonmagnetic compounds at room temperature, two of them silicides and none an aluminide, the main method's differed from the measured ones by a median 59%, with one sign wrong, and 5 of 14 elements' signs were wrong too. For equal times the compounds' differed by 57%, with no sign wrong. With the phonons' own scattering they differed by 39%, with no sign wrong, in the 14 that gave a value. Most of the measurements are of films or were read off figures, and three doubtful ones were left out. Other studies of three of our worst misses, which we looked for only afterwards, differ from those used by up to tenfold and lie nearer to ours, so these figures may overstate our errors up to twofold.", "series": ["Crystals in P6_3/mmc with 4 Sc and 2+6 X in the primitive cell: Hall coefficients"], "doubts": ["Some of these results are doubtful; see the notes after them."], "with_the_phonons'_scattering": "Its phonons weren't calculated, so its stability is unchecked too.", "Hall_coefficient_at_295_K_for_assumed_scattering_1e-10_m3_C": {"r²SCAN": {"equal_mean_free_paths": {"field along a": 2.15, "field along c": -1.31, "mean": 0.995}, "equal_relaxation_times": {"field along a": 2.44, "field along c": 2.77, "mean": 2.55}}, "PBEsol": {"equal_mean_free_paths": {"field along a": 2.02, "field along c": -1.08, "mean": 0.991}, "equal_relaxation_times": {"field along a": 2.29, "field along c": 2.64, "mean": 2.4}}, "LAK": {"equal_mean_free_paths": {"field along a": 2.19, "field along c": -1.53, "mean": 0.952}, "equal_relaxation_times": {"field along a": 2.64, "field along c": 2.73, "mean": 2.67}}, "HSE06": {"equal_mean_free_paths": {"field along a": 1.83, "field along c": -1.84, "mean": 0.605}, "equal_relaxation_times": {"field along a": 2.1, "field along c": 3.55, "mean": 2.58}}, "r²SCAN with spin–orbit coupling": {"equal_mean_free_paths": {"field along a": 1.92, "field along c": -1.49, "mean": 0.782}, "equal_relaxation_times": {"field along a": 2.12, "field along c": 3.01, "mean": 2.42}}}, "its_mean_for_equal_paths": {"sign": "All 5 methods with a value have it positive, though they share that assumption.", "range_across_methods_1e-10_m3_C": 0.39, "as_percent_of_their_mean_size": 45.0}, "from_that_mean": {"r²SCAN": {"sign": "as of holes", "Hall_density_1e22_per_cm3": 6.27, "Hall_density_per_atom": 1.01, "Hall_mobility_for_each_nm_of_path_cm2_V_s": 0.984}, "PBEsol": {"sign": "as of holes", "Hall_density_1e22_per_cm3": 6.3, "Hall_density_per_atom": 1.02, "Hall_mobility_for_each_nm_of_path_cm2_V_s": 0.998}, "LAK": {"sign": "as of holes", "Hall_density_1e22_per_cm3": 6.56, "Hall_density_per_atom": 1.06, "Hall_mobility_for_each_nm_of_path_cm2_V_s": 0.924}, "HSE06": {"sign": "as of holes", "Hall_density_1e22_per_cm3": 10.3, "Hall_density_per_atom": 1.67, "Hall_mobility_for_each_nm_of_path_cm2_V_s": 0.548}, "r²SCAN with spin–orbit coupling": {"sign": "as of holes", "Hall_density_1e22_per_cm3": 7.98, "Hall_density_per_atom": 1.29, "Hall_mobility_for_each_nm_of_path_cm2_V_s": 0.745}}, "by_band_in_r²SCAN_for_equal_paths": {"about": "The bands near the Fermi level, upwards in energy, but for those with next to no part. Two that a screw axis sticks together on a face of the zone count as one.", "bands": [{"percent_of_the_conductivity": 0.0, "part_of_the_mean_Hall_coefficient_1e-10_m3_C": 0.006}, {"percent_of_the_conductivity": 0.3, "part_of_the_mean_Hall_coefficient_1e-10_m3_C": 0.104}, {"percent_of_the_conductivity": 9.3, "part_of_the_mean_Hall_coefficient_1e-10_m3_C": 1.22}, {"percent_of_the_conductivity": 39.8, "part_of_the_mean_Hall_coefficient_1e-10_m3_C": 1.06}, {"percent_of_the_conductivity": 50.4, "part_of_the_mean_Hall_coefficient_1e-10_m3_C": -1.37}, {"percent_of_the_conductivity": 0.2, "part_of_the_mean_Hall_coefficient_1e-10_m3_C": -0.03}]}, "magnetoresistance": {"about": "The rise of the resistivity in a field, in % and to no finer than 0.001, for equal paths. It depends only on the field times the path. A mean is over fields and currents along x, y and z. These values have no lab check.", "transverse_mean": {"r²SCAN": {"100 T nm": 2.0, "1000 T nm": 51.0}, "PBEsol": {"100 T nm": 2.0, "1000 T nm": 51.0}, "LAK": {"100 T nm": 2.1, "1000 T nm": 52.0}, "HSE06": {"100 T nm": 2.3, "1000 T nm": 56.0}, "r²SCAN with spin–orbit coupling": {"100 T nm": 1.5, "1000 T nm": 49.0}}, "longitudinal_mean": {"r²SCAN": {"100 T nm": 0.93, "1000 T nm": 17.0}, "PBEsol": {"100 T nm": 0.91, "1000 T nm": 17.0}, "LAK": {"100 T nm": 0.93, "1000 T nm": 17.0}, "HSE06": {"100 T nm": 1.0, "1000 T nm": 18.0}, "r²SCAN with spin–orbit coupling": {"100 T nm": 0.61, "1000 T nm": 15.0}}, "in_r²SCAN_at_100_T_nm": {"field along x": {"current along x": 1.3, "current along y": 2.9, "current along z": 0.73}, "field along y": {"current along x": 2.9, "current along y": 1.3, "current along z": 0.72}, "field along z": {"current along x": 2.5, "current along y": 2.5, "current along z": 0.2}}}, "Fermi_surface": {"r²SCAN": {"rho_lambda_1e-16_ohm_m2": {"along a": 13.8, "along c": 6.6, "mean": 10.1}, "mean_speed_1e5_m_s": 3.44, "ballistic_conductance_1e15_S_m2": {"(0001)": 0.927, "(10-10)": 0.58, "(11-20)": 0.601, "(10-11)": 0.709}}, "PBEsol": {"rho_lambda_1e-16_ohm_m2": {"along a": 13.4, "along c": 6.56, "mean": 9.93}, "mean_speed_1e5_m_s": 3.26, "ballistic_conductance_1e15_S_m2": {"(0001)": 0.935, "(10-10)": 0.595, "(11-20)": 0.615, "(10-11)": 0.724}}, "LAK": {"rho_lambda_1e-16_ohm_m2": {"along a": 14.1, "along c": 6.68, "mean": 10.3}, "mean_speed_1e5_m_s": 3.46, "ballistic_conductance_1e15_S_m2": {"(0001)": 0.917, "(10-10)": 0.57, "(11-20)": 0.589, "(10-11)": 0.695}}, "HSE06": {"rho_lambda_1e-16_ohm_m2": {"along a": 15.8, "along c": 6.89, "mean": 11.0}, "mean_speed_1e5_m_s": 4.22, "ballistic_conductance_1e15_S_m2": {"(0001)": 0.88, "(10-10)": 0.515, "(11-20)": 0.531, "(10-11)": 0.646}}, "r²SCAN with spin–orbit coupling": {"rho_lambda_1e-16_ohm_m2": {"along a": 14.3, "along c": 6.85, "mean": 10.5}, "mean_speed_1e5_m_s": 3.23, "ballistic_conductance_1e15_S_m2": {"(0001)": 0.889, "(10-10)": 0.565, "(11-20)": 0.581, "(10-11)": 0.681}}}, "at_0_K": {"Hall_coefficient_1e-10_m3_C": {"r²SCAN": {"equal_mean_free_paths": {"field along a": 2.53, "field along c": -0.609, "mean": 1.49}, "equal_relaxation_times": {"field along a": 2.52, "field along c": 2.28, "mean": 2.44}}}, "largest_change_of_a_component_with_finer_meshes_and_sheets_in_r²SCAN": {"equal_mean_free_paths": {"1e-10_m3_C": 0.007, "percent_of_the_largest_component": 0.3}, "equal_relaxation_times": {"1e-10_m3_C": 0.014, "percent_of_the_largest_component": 0.6}}}, "copper_calculated_likewise": {"Hall_coefficient_at_295_K_1e-10_m3_C": {"with_the_phonons'_scattering": {"r²SCAN": -0.399, "PBEsol": -0.389, "RPBE": -0.477}, "equal_mean_free_paths": {"r²SCAN": -0.357, "PBEsol": -0.358, "LAK": -0.35, "HSE06": -0.375}, "equal_relaxation_times": {"r²SCAN": -0.452, "PBEsol": -0.453, "LAK": -0.444, "HSE06": -0.472}}, "transverse_magnetoresistance_at_100_T_nm_percent": {"r²SCAN": 0.027, "PBEsol": 0.027, "LAK": 0.027, "HSE06": 0.028}}, "structure_in_r²SCAN": {"conventional_cell": {"lengths_A": [5.0948, 5.0948, 8.611], "angles_deg": [90.0, 90.0, 120.0]}, "primitive_vectors_A": [[5.0948, 0.0, 0.0], [-2.5474, 4.4122, 0.0], [0.0, 0.0, 8.611]], "fractional_sites": [["Sc", 0.3333, 0.6667, 0.0683], ["Sc", 0.6667, 0.3333, 0.5683], ["Sc", 0.6667, 0.3333, 0.9317], ["Sc", 0.3333, 0.6667, 0.4317], ["Ru", 0.0, 0.0, 0.0], ["Ru", 0.0, 0.0, 0.5], ["Ru", 0.828, 0.6559, 0.25], ["Ru", 0.3441, 0.172, 0.25], ["Ru", 0.828, 0.172, 0.25], ["Ru", 0.172, 0.3441, 0.75], ["Ru", 0.6559, 0.828, 0.75], ["Ru", 0.172, 0.828, 0.75]]}, "notes_on_the_results": {"doubts": ["In HSE06 the program warned of a possible lower state, with a gap or unpaired spins, though true metals can get that warning too. None was searched for.", "For a field along at least one axis, the Hall coefficient's sign depends on the scattering.", "In r²SCAN its ρλ differs 2.1-fold between directions, so a polycrystal's Hall coefficient can lie far from this mean."]}, "run_times": ["r²SCAN relaxation of the crystal, with a search for lower electronic states, in our DFT code (12 atoms): 275 s on 32 vCPUs (AMD EPYC 9755).", "r²SCAN Fermi sheets at 295 K, with their orbits in a magnetic field, in our DFT code, in which at least one calculation stopped for want of memory: 80 s on 16 vCPUs (Intel Xeon).", "r²SCAN Fermi sheets at 295 K, with their orbits in a magnetic field, in our DFT code (12 atoms): 95 s on 16 vCPUs (AMD EPYC).", "r²SCAN Fermi sheets at 0 K, with their orbits in a magnetic field, in our DFT code, 2 runs (12 atoms): 46 to 127 s each on 16 vCPUs (AMD EPYC, Intel Xeon).", "PBEsol Fermi sheets at 295 K, with their orbits in a magnetic field, in our DFT code, in which at least one calculation stopped for want of memory: 54 s on 16 vCPUs (AMD EPYC).", "PBEsol Fermi sheets at 295 K, with their orbits in a magnetic field, in our DFT code (12 atoms): 78 s on 16 vCPUs (Intel Xeon).", "LAK Fermi sheets at 295 K, with their orbits in a magnetic field, in our DFT code, in which at least one calculation stopped for want of memory: 161 s on 16 vCPUs (Intel Xeon).", "LAK Fermi sheets at 295 K, with their orbits in a magnetic field, in our DFT code (12 atoms): 45 s on 16 vCPUs (AMD EPYC).", "HSE06 Fermi sheets at 295 K, with their orbits in a magnetic field, in our DFT code, in which at least one calculation stopped for want of memory: 88 s on 16 vCPUs (AMD EPYC).", "HSE06 Fermi sheets at 295 K, with their orbits in a magnetic field, in our DFT code (12 atoms): 114 s on 16 vCPUs (Intel Xeon).", "r²SCAN with spin–orbit coupling Fermi sheets at 295 K, with their orbits in a magnetic field, in our DFT code, in which at least one calculation stopped for want of memory: 154 s on 16 vCPUs (Intel Xeon).", "r²SCAN with spin–orbit coupling Fermi sheets at 295 K, with their orbits in a magnetic field, in our DFT code (12 atoms): 248 s on 16 vCPUs (Intel Xeon).", "r²SCAN Fermi sheets at 295 K, for the sum over their triangles, in our DFT code (12 atoms): 602 s on 16 vCPUs (Intel Xeon).", "PBEsol Fermi sheets at 295 K, for the sum over their triangles, in our DFT code, 2 runs (12 atoms): 92 to 707 s each on 16 vCPUs (AMD EPYC).", "LAK Fermi sheets at 295 K, for the sum over their triangles, in our DFT code (12 atoms): 116 s on 16 vCPUs (Intel Xeon).", "HSE06 Fermi sheets at 295 K, for the sum over their triangles, in our DFT code (12 atoms): 178 s on 16 vCPUs (Intel Xeon).", "r²SCAN with spin–orbit coupling Fermi sheets at 295 K, for the sum over their triangles, in our DFT code, in which at least one calculation stopped for want of memory: 85 s on 16 vCPUs (AMD EPYC).", "r²SCAN with spin–orbit coupling Fermi sheets at 295 K, for the sum over their triangles, in our DFT code (12 atoms): 180 s on 32 vCPUs (Intel Xeon)."]}